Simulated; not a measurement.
{"formula": "Ag2FeScO4", "space_group": "P-3m1", "property": "magnetic ground state among collinear orders", "method": {"name": "r²SCAN+U (U = 2.5 eV on Fe)", "program": "dft", "known_error": "On oxides and halides with a U in our tests, it told rightly whether a magnet has a net moment or is an antiferromagnet in 158 of 184, missed measured ordered moments by 0.3 μB on average, and gave an order to 10 of 11 that really have none. Its competing phases and elements may have used one too. Put on one zero, their energies agreed within 0.13 meV per atom in nine of ten, but about one magnetic run in fifty ended in another state."}, "notes": ["The moments are spins alone, and a site's is that within a sphere whose radius is about 0.4 of its atom's shortest bond.", "A label such as O1 counts that element's sites, in the structure's order.", "In our tests on oxides, the gap in r²SCAN with a U missed measured ones by 0.5 eV on average, and was about as often too wide as too narrow."], "caution": "Some of these results are doubtful; see the notes after them.", "values": {"magnetic_order": "antiferromagnetic", "kind_of_order_is_decided_in_this_method": true, "net_moment_μB_per_formula_unit": 0.0, "site_moments_μB": {"Fe": [4.02, -4.02], "O1": [0.09, -0.09]}, "list_of_orders": [{"order": "the ground state's order (spins opposed in 2/3 of the Fe–Fe pairs at 3.13 Å and all at 12.43 Å)", "energy_meV_per_magnetic_atom": -10.8}, {"order": "spins opposed in 2/3 of the Fe–Fe pairs at 3.13 Å and half at 12.43 Å", "energy_meV_per_magnetic_atom": -10.8}, {"order": "spins opposed in 2/3 of the Fe–Fe pairs at 3.13 Å and none at 12.43 Å", "energy_meV_per_magnetic_atom": -10.7}, {"order": "spins opposed in 1/3 of the Fe–Fe pairs at 3.13 Å and half at 12.43 Å", "energy_meV_per_magnetic_atom": -10.3}, {"order": "parallel spins", "energy_meV_per_magnetic_atom": 0}]}, "structure": {"cell": {"a": 3.129, "c": 12.405}, "sites": [["Ag", "2d", "1/3", "2/3", 0.2472], ["Fe", "1a", 0, 0, 0], ["Sc", "1b", 0, 0, 0.5], ["O", "2d", "1/3", "2/3", 0.0793], ["O", "2d", "1/3", "2/3", 0.4149]], "relaxed_in": "r²SCAN+U (U = 2.5 eV on Fe)", "starting_structure": "a calculated one from the Open Quantum Materials Database"}, "ground_state": {"method": "r²SCAN+U", "program": "dft", "energy_above_hull_meV_per_atom": 13}, "notes_on_the_results": {"notes": ["By their coarse meshes of k-points, the list's energies can be several meV off.", "Spins are opposed in 2/3 of the Fe–Fe pairs at 3.13 Å.", "This is the lowest state found from ten collinear starts. The list's distances and energies, per Fe, are from rougher runs with fewer k-points, on the structure relaxed from parallel spins. With the two compared states relaxed and with the full k-points, this state lies 13.3 meV per Fe below parallel spins. The list leaves out further states, from −10.2 up.", "In its magnetic order, a distortion shifts atoms by up to 0.01 Å, which is averaged out in the structure that is given."]}}